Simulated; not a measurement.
{"material": "V₂AlC on AlN(0001)", "family": "contacts to nitride semiconductors", "design": {"semiconductor": "AlN", "face": "(0001)", "contact": "V2AlC"}, "name": "V₂AlC on AlN(0001)", "semiconductor": "AlN", "semiconductor_face": "(0001)", "contact": "V2AlC", "contact_structure": "MAX phase", "contact_space_group": "P6_3/mmc", "spin": "none, so any magnetic order is left out", "terminating_element": null, "segregated_element": null, "method": "Periodic cells of alternating semiconductor and contact, each with two interfaces and its own orientation of the contact, which takes the strain. The learned potential PET-MAD chose each cell's endings and arrangement. Our DFT code then relaxed all but the semiconductor's middle in r²SCAN (PAW, 480 eV). A barrier joins r²SCAN's Fermi level to the bulk's HSE06 band edges through the electrostatic potential in that middle, with spin–orbit coupling in the valence edge. It is the named face's, and the interface energy is the mean of that face's and the opposite one's. The interface energy is against the bulk semiconductor and the strained contact, whose strain energy is the learned potential's, at the chemical potentials given, which are in the middle of any range that is left free, and against the pure element for any added atoms. That with no reservoir has each cell at the potentials that favour it least, of those that the two crystals allow. A relaxation has settled once its forces are under 0.12 eV/Å and the next step promises under 0.03 eV, or once they are under 0.35 eV/Å and two steps have gained under 0.03 eV.", "check_against_measurements": {"summary": "This method failed its comparison with measurements on such contacts. Against published electron barriers of 13 contacts on GaN and AlN, it was 1.16 eV off (root mean square), though studies of n-type and p-type layers differ by more than that among themselves. Within one study, the difference between two contacts was 1.00 eV off, which is worse than the 0.42 eV of predicting none. AlGaN₂, BN, most compounds and interface energies are unchecked. That comparison came before the search was made to favour stoichiometric faces, and a rerun of most of its cases was still worse than predicting none. The calculated gaps of GaN and AlN are 3.15 and 5.61 eV, against a measured 3.43 (Liu et al., MRS Proceedings) and 6.02 (Physical Review B 82, 075208, 2010). So these values are this method's, and aren't known to be a real contact's.", "properties": {}}, "notes": ["with one cell, the barrier is that of the arrangement found, and another search could give a different one", "on this polar face the barrier is rough, as the potential's slope in the semiconductor's middle is followed in a straight line to the face", "every interface is clean and at 0 K; the search lets the outer 3 to 4 Å of each crystal mix, which for a reactive metal can take up most or all of the contact, as that may be only 11 Å thick", "the search is short and can miss the lowest arrangement, and the barriers have no image lowering or band bending", "the k-mesh is shifted to leave out the zone's centre, so states at a band's very edge aren't sampled; a negative barrier means that the Fermi level lies in the band, and its size is rough", "VASP supplied the band edges' small steps from the k-mesh to the true extrema, and the spin–orbit shift", "in choosing the cells, any more or less N than a stoichiometric face has was priced at whichever end of the semiconductor's range of chemical potentials favours it least", "the search could add or remove outer atoms, so the element that meets the contact needn't be the one that usually ends this face"], "electron_barrier_eV": 3.23, "hole_barrier_eV": 2.38, "hse06_band_gap_eV": 5.61, "interface_energy_J_per_m2": 2.85, "interface_energy_with_no_reservoir_J_per_m2": 3.86, "values_are": "means over the cells", "cells_without_a_result": 0, "barrier_standard_error_eV": 0.27, "barrier_standard_error_is": "from the 0.27 eV by which such a contact's cells usually scatter", "chemical_potentials_against_the_elements_eV": {"Al": -0.82, "N": -2.44, "V": -0.41, "C": -0.82}, "cells": [{"contact_face": "(0001)", "contact_strains_percent": [-5.1, -5.1], "area_angstrom2": 58.5, "formula": "C36Al90N63V72", "electron_barrier_eV": 3.23, "hole_barrier_eV": 2.38, "interface_energy_J_per_m2": 2.85, "rough_electron_barrier_at_the_opposite_face_eV": 1.78, "k_mesh": [4, 4, 1], "largest_force_eV_per_angstrom": 0.068, "relaxation_settled": true, "thickest_mixed_layer_angstrom": 0.0, "contact_atoms": 135, "contact_atoms_over_3.6_angstrom_from_the_semiconductors": 108, "structure_from_the_learned_potential": {"lattice_angstrom": [[-1.553, 8.069, 0.0], [-6.212, -5.38, 0.0], [2.584, 3.281, 47.691]], "species": ["V", "V", "V", "V", "V", "V", "V", "V", "V", "C", "C", "C", "C", "C", "C", "C", "C", "C", "V", "V", "V", "V", "V", "V", "V", "V", "V", "N", "N", "N", "N", "N", "N", "N", "Al", "Al", "Al", "Al", "Al", "Al", "Al", "N", "N", "N", "N", "N", "N", "N", "Al", "Al", "Al", "Al", "Al", "Al", "Al", "N", "N", "N", "N", "N", "N", "N", "Al", "Al", "Al", "Al", "Al", "Al", "Al", "N", "N", "N", "N", "N", "N", "N", "Al", "Al", "Al", "Al", "Al", "Al", "Al", "N", "N", "N", "N", "N", "N", "N", "Al", "Al", "Al", "Al", "Al", "Al", "Al", "N", "N", "N", "N", "N", "N", "N", "Al", "Al", "Al", "Al", "Al", "Al", "Al", "N", "N", "N", "N", "N", "N", "N", "Al", "Al", "Al", "Al", "Al", "Al", "Al", "N", "N", "N", "N", "N", "N", "N", "Al", "Al", "Al", "Al", "Al", "Al", "Al", "N", "N", "N", "N", "N", "N", "N", "Al", "Al", "Al", "Al", "Al", "Al", "Al", "V", "V", "V", "V", "V", "V", "V", "V", "V", "C", "C", "C", "C", "C", "C", "C", "C", "C", "V", "V", "V", "V", "V", "V", "V", "V", "V", "Al", "Al", "Al", "Al", "Al", "Al", "Al", "Al", "Al", "V", "V", "V", "V", "V", "V", "V", "V", "V", "C", "C", "C", "C", "C", "C", "C", "C", "C", "V", "V", "V", "V", "V", "V", "V", "V", "V", "Al", "Al", "Al", "Al", "Al", "Al", "Al", "Al", "Al", "V", "V", "V", "V", "V", "V", "V", "V", "V", "C", "C", "C", "C", "C", "C", "C", "C", "C", "V", "V", "V", "V", "V", "V", "V", "V", "V", "Al", "Al", "Al", "Al", "Al", "Al", "Al", "Al", "Al"], "cartesian_positions_angstrom": [[-1.555, 2.69, -14.551], [-3.107, -1.794, -14.536], [-4.133, 3.59, -14.532], [-1.045, 0.005, -14.531], [-5.697, -0.907, -14.531], [-5.189, -3.604, -14.529], [-3.635, 0.914, -14.529], [-2.051, 5.378, -14.529], [-6.213, 1.793, -14.522], [-5.151, 4.76, -13.334], [-4.174, -0.611, -13.332], [-3.104, 6.608, -13.332], [-2.105, 1.21, -13.325], [-2.56, 3.906, -13.324], [-6.211, -2.428, -13.324], [-4.666, 2.084, -13.319], [-7.24, 2.988, -13.318], [-6.736, 0.306, -13.318], [-4.635, -2.185, -12.213], [-3.556, 5.146, -12.211], [-2.683, -0.273, -12.209], [-3.094, 2.478, -12.191], [-0.603, 1.462, -12.191], [-0.967, 4.127, -12.191], [-5.633, 3.258, -12.183], [-1.561, 6.943, -12.184], [-5.236, 0.559, -12.183], [-1.553, 2.687, -10.486], [-4.622, 2.638, -10.373], [-6.27, -0.012, -10.368], [-6.187, -5.328, -10.368], [-3.076, -0.018, -10.214], [-3.129, 5.36, -10.216], [-4.66, -2.664, -10.217], [-6.211, 1.789, -9.699], [-4.673, 4.477, -9.653], [-1.542, -0.911, -9.651], [-3.088, 1.753, -9.648], [-4.652, -0.888, -9.652], [-6.19, -3.557, -9.647], [-1.593, 4.482, -9.647], [-6.212, 1.792, -7.83], [-6.229, -3.586, -7.795], [-3.096, 1.806, -7.796], [-1.546, 4.466, -7.795], [-4.668, 4.467, -7.784], [-1.536, -0.899, -7.782], [-4.667, -0.884, -7.783], [-3.1, -0.002, -7.167], [-4.663, -2.685, -7.167], [-3.11, 5.372, -7.167], [-7.761, 2.688, -7.162], [-6.214, 0.002, -7.163], [-4.662, 2.685, -7.163], [-1.554, 2.688, -7.141], [-4.662, -2.69, -5.289], [-6.216, 0.003, -5.288], [-3.104, 0.0, -5.289], [-4.661, 2.683, -5.288], [0.005, 0.0, -5.288], [-1.553, 2.689, -5.276], [-3.106, 5.376, -5.289], [-6.21, -3.587, -4.663], [-1.554, 4.484, -4.663], [-4.659, -0.896, -4.67], [-6.212, 1.792, -4.662], [-1.552, -0.898, -4.67], [-3.108, 1.79, -4.663], [-4.661, 4.481, -4.669], [-6.212, -3.586, -2.781], [-1.553, 4.483, -2.781], [-4.659, -0.897, -2.781], [-6.212, 1.793, -2.781], [-1.553, -0.897, -2.781], [-3.106, 1.793, -2.781], [-4.659, 4.483, -2.781], [-4.659, -2.69, -2.193], [-6.212, 0.0, -2.193], [-3.106, 0.0, -2.193], [-4.659, 2.69, -2.193], [0.0, 0.0, -2.193], [-1.553, 2.69, -2.193], [-3.106, 5.38, -2.193], [-4.659, -2.69, -0.294], [-6.212, 0.0, -0.294], [-3.106, 0.0, -0.294], [-4.659, 2.69, -0.294], [0.0, 0.0, -0.294], [-1.553, 2.69, -0.294], [-3.106, 5.38, -0.294], [-6.212, -3.586, 0.294], [-1.553, 4.483, 0.294], [-4.659, -0.897, 0.294], [-6.212, 1.793, 0.294], [-1.553, -0.897, 0.294], [-3.106, 1.793, 0.294], [-4.659, 4.483, 0.294], [-6.212, -3.586, 2.193], [-1.553, 4.483, 2.193], [-4.659, -0.897, 2.193], [-6.212, 1.793, 2.193], [-1.553, -0.897, 2.193], [-3.106, 1.793, 2.193], [-4.659, 4.483, 2.193], [-4.659, -2.69, 2.781], [-6.212, 0.0, 2.781], [-3.106, 0.0, 2.781], [-4.659, 2.69, 2.781], [0.0, 0.0, 2.781], [-1.553, 2.69, 2.781], [-3.106, 5.38, 2.781], [-4.657, -2.69, 4.684], [-6.211, 0.002, 4.684], [-3.107, -0.001, 4.684], [-4.661, 2.69, 4.684], [0.001, -0.002, 4.683], [-1.553, 2.69, 4.682], [-3.107, 5.381, 4.685], [-6.211, -3.587, 5.264], [-1.552, 4.485, 5.264], [-4.661, -0.896, 5.269], [-6.212, 1.794, 5.274], [-1.552, -0.894, 5.269], [-3.108, 1.794, 5.265], [-4.658, 4.481, 5.27], [-3.109, 1.793, 7.166], [-1.552, 4.488, 7.166], [-6.209, -3.587, 7.166], [-4.667, -0.897, 7.178], [-4.653, 4.477, 7.179], [-1.55, -0.887, 7.178], [-6.212, 1.794, 7.189], [-1.553, 2.691, 7.737], [-4.657, -2.696, 7.748], [-3.101, 5.387, 7.748], [-3.113, 0.003, 7.75], [-6.221, -0.001, 7.762], [-4.652, 2.684, 7.763], [-6.209, -5.369, 7.762], [-1.556, 2.69, 9.628], [-4.652, -2.709, 9.65], [-3.131, 0.001, 9.651], [-3.097, 5.398, 9.65], [-6.232, 0.002, 9.689], [-6.204, -5.365, 9.691], [-4.654, 2.673, 9.692], [-4.623, 4.478, 10.282], [-1.57, -0.86, 10.285], [-4.686, -0.928, 10.286], [-6.215, 1.792, 10.307], [-1.565, 4.467, 10.313], [-6.223, -3.571, 10.315], [-3.089, 1.792, 10.317], [-7.267, 2.966, 12.845], [-4.673, 2.122, 12.845], [-6.699, 0.297, 12.848], [-2.604, 3.887, 12.941], [-6.203, -2.373, 12.94], [-2.062, 1.182, 12.941], [-5.199, 4.806, 12.993], [-3.113, 6.547, 12.995], [-4.11, -0.589, 12.994], [-6.213, 1.797, 14.042], [-1.553, 2.693, 14.072], [-3.626, 0.923, 14.079], [-2.05, 5.373, 14.081], [-5.196, -3.596, 14.081], [-4.156, 3.594, 14.089], [-1.032, -0.012, 14.09], [-5.683, -0.883, 14.09], [-3.106, -1.79, 14.142], [-5.705, 3.283, 15.241], [-1.539, 6.872, 15.242], [-5.177, 0.616, 15.241], [-3.107, 2.4, 15.25], [-0.521, 1.494, 15.25], [-1.028, 4.186, 15.25], [-3.615, 5.077, 15.285], [-2.585, -0.284, 15.285], [-4.67, -2.091, 15.286], [-5.18, 4.78, 17.467], [-7.25, 2.99, 17.459], [-4.662, 2.096, 17.459], [-3.104, 6.579, 17.468], [-6.73, 0.302, 17.459], [-4.147, -0.592, 17.468], [-2.587, 3.886, 17.469], [-6.217, -2.391, 17.469], [-2.074, 1.202, 17.469], [-4.661, -2.095, 19.664], [-0.519, 1.491, 19.664], [-5.697, 3.284, 19.662], [-2.591, -0.302, 19.664], [-1.554, 6.871, 19.662], [-5.179, 0.596, 19.662], [-3.626, 5.078, 19.664], [-1.037, 4.183, 19.664], [-3.109, 2.388, 19.664], [-5.179, -3.589, 20.837], [-1.038, -0.003, 20.837], [-6.214, 1.791, 20.837], [-3.109, -1.796, 20.838], [-2.073, 5.377, 20.837], [-5.697, -0.899, 20.837], [-4.144, 3.584, 20.837], [-1.556, 2.687, 20.836], [-3.626, 0.894, 20.837], [-5.178, 4.78, 22.015], [-7.248, 2.987, 22.015], [-4.66, 2.09, 22.015], [-3.106, 6.573, 22.015], [-6.73, 0.297, 22.015], [-4.142, -0.599, 22.015], [-2.589, 3.883, 22.015], [-6.213, -2.393, 22.015], [-2.072, 1.194, 22.015], [-4.662, -2.094, 24.215], [-0.52, 1.493, 24.215], [-5.697, 3.286, 24.215], [-2.591, -0.3, 24.215], [-1.556, 6.872, 24.215], [-5.179, 0.596, 24.215], [-3.626, 5.079, 24.215], [-1.038, 4.183, 24.215], [-3.109, 2.39, 24.215], [-5.181, 4.778, 26.415], [-7.252, 2.985, 26.415], [-4.663, 2.088, 26.415], [-3.111, 6.571, 26.415], [-6.734, 0.295, 26.415], [-4.146, -0.602, 26.414], [-2.593, 3.882, 26.415], [-6.216, -2.395, 26.415], [-2.075, 1.192, 26.415], [-5.182, -3.589, 27.588], [-1.04, -0.002, 27.588], [-6.217, 1.791, 27.588], [-3.111, -1.796, 27.589], [-2.076, 5.378, 27.588], [-5.7, -0.899, 27.588], [-4.146, 3.584, 27.589], [-1.558, 2.687, 27.588], [-3.628, 0.894, 27.588], [-4.663, -2.094, 28.765], [-0.521, 1.493, 28.766], [-5.698, 3.287, 28.766], [-2.591, -0.3, 28.766], [-1.557, 6.874, 28.765], [-5.18, 0.597, 28.763], [-3.627, 5.08, 28.766], [-1.04, 4.183, 28.766], [-3.109, 2.39, 28.765], [-5.183, 4.782, 30.97], [-7.249, 2.988, 30.968], [-4.665, 2.09, 30.963], [-3.11, 6.571, 30.97], [-6.738, 0.297, 30.963], [-4.148, -0.602, 30.963], [-2.598, 3.881, 30.97], [-6.223, -2.391, 30.968], [-2.078, 1.188, 30.968]]}, "structure_relaxed_in_r2scan": {"lattice_angstrom": [[-1.553, 8.069, 0.0], [-6.212, -5.38, 0.0], [2.598, 3.293, 47.69]], "species": ["V", "V", "V", "V", "V", "V", "V", "V", "V", "C", "C", "C", "C", "C", "C", "C", "C", "C", "V", "V", "V", "V", "V", "V", "V", "V", "V", "N", "N", "N", "N", "N", "N", "N", "Al", "Al", "Al", "Al", "Al", "Al", "Al", "N", "N", "N", "N", "N", "N", "N", "Al", "Al", "Al", "Al", "Al", "Al", "Al", "N", "N", "N", "N", "N", "N", "N", "Al", "Al", "Al", "Al", "Al", "Al", "Al", "N", "N", "N", "N", "N", "N", "N", "Al", "Al", "Al", "Al", "Al", "Al", "Al", "N", "N", "N", "N", "N", "N", "N", "Al", "Al", "Al", "Al", "Al", "Al", "Al", "N", "N", "N", "N", "N", "N", "N", "Al", "Al", "Al", "Al", "Al", "Al", "Al", "N", "N", "N", "N", "N", "N", "N", "Al", "Al", "Al", "Al", "Al", "Al", "Al", "N", "N", "N", "N", "N", "N", "N", "Al", "Al", "Al", "Al", "Al", "Al", "Al", "N", "N", "N", "N", "N", "N", "N", "Al", "Al", "Al", "Al", "Al", "Al", "Al", "V", "V", "V", "V", "V", "V", "V", "V", "V", "C", "C", "C", "C", "C", "C", "C", "C", "C", "V", "V", "V", "V", "V", "V", "V", "V", "V", "Al", "Al", "Al", "Al", "Al", "Al", "Al", "Al", "Al", "V", "V", "V", "V", "V", "V", "V", "V", "V", "C", "C", "C", "C", "C", "C", "C", "C", "C", "V", "V", "V", "V", "V", "V", "V", "V", "V", "Al", "Al", "Al", "Al", "Al", "Al", "Al", "Al", "Al", "V", "V", "V", "V", "V", "V", "V", "V", "V", "C", "C", "C", "C", "C", "C", "C", "C", "C", "V", "V", "V", "V", "V", "V", "V", "V", "V", "Al", "Al", "Al", "Al", "Al", "Al", "Al", "Al", "Al"], "cartesian_positions_angstrom": [[-1.568, 2.678, -14.564], [-3.125, -1.812, -14.536], [-4.156, 3.552, -14.522], [-1.045, 0.006, -14.523], [-5.729, -0.916, -14.515], [-5.191, -3.62, -14.528], [-3.654, 0.894, -14.528], [-2.074, 5.366, -14.529], [-6.225, 1.774, -14.508], [-5.154, 4.755, -13.359], [-4.183, -0.632, -13.366], [-3.127, 6.605, -13.375], [-2.117, 1.193, -13.352], [-2.586, 3.904, -13.344], [-6.216, -2.432, -13.347], [-4.682, 2.063, -13.308], [-7.24, 2.98, -13.325], [-6.757, 0.308, -13.316], [-4.638, -2.203, -12.202], [-3.563, 5.169, -12.201], [-2.701, -0.279, -12.205], [-3.084, 2.463, -12.191], [-0.609, 1.473, -12.187], [-0.988, 4.132, -12.199], [-5.635, 3.269, -12.155], [-1.611, 6.95, -12.164], [-5.232, 0.523, -12.154], [-1.555, 2.686, -10.472], [-4.629, 2.67, -10.335], [-6.243, -0.018, -10.321], [-6.201, -5.339, -10.339], [-3.09, -0.006, -10.151], [-3.122, 5.36, -10.154], [-4.66, -2.666, -10.149], [-6.213, 1.791, -9.715], [-4.669, 4.488, -9.647], [-1.554, -0.908, -9.663], [-3.094, 1.766, -9.646], [-4.65, -0.891, -9.645], [-6.194, -3.559, -9.651], [-1.582, 4.48, -9.648], [-6.211, 1.795, -7.807], [-6.233, -3.588, -7.769], [-3.097, 1.813, -7.766], [-1.54, 4.466, -7.766], [-4.669, 4.468, -7.746], [-1.532, -0.897, -7.755], [-4.666, -0.88, -7.743], [-3.095, 0.001, -7.181], [-4.664, -2.683, -7.179], [-3.108, 5.373, -7.182], [-7.76, 2.688, -7.169], [-6.212, 0.007, -7.167], [-4.664, 2.687, -7.166], [-1.552, 2.69, -7.143], [-4.662, -2.688, -5.278], [-6.217, 0.006, -5.274], [-3.101, 0.002, -5.28], [-4.66, 2.683, -5.273], [0.007, 0.002, -5.275], [-1.552, 2.69, -5.261], [-3.106, 5.377, -5.28], [-6.208, -3.586, -4.673], [-1.555, 4.486, -4.673], [-4.658, -0.894, -4.683], [-6.212, 1.794, -4.67], [-1.55, -0.898, -4.682], [-3.107, 1.79, -4.673], [-4.66, 4.483, -4.682], [-6.212, -3.586, -2.781], [-1.553, 4.483, -2.781], [-4.659, -0.897, -2.781], [-6.212, 1.793, -2.781], [-1.553, -0.897, -2.781], [-3.106, 1.793, -2.781], [-4.659, 4.483, -2.781], [-4.659, -2.69, -2.193], [-6.212, 0.0, -2.193], [-3.106, 0.0, -2.193], [-4.659, 2.69, -2.193], [0.0, 0.0, -2.193], [-1.553, 2.69, -2.193], [-3.106, 5.38, -2.193], [-4.659, -2.69, -0.294], [-6.212, 0.0, -0.294], [-3.106, 0.0, -0.294], [-4.659, 2.69, -0.294], [0.0, 0.0, -0.294], [-1.553, 2.69, -0.294], [-3.106, 5.38, -0.294], [-6.212, -3.586, 0.294], [-1.553, 4.483, 0.294], [-4.659, -0.897, 0.294], [-6.212, 1.793, 0.294], [-1.553, -0.897, 0.294], [-3.106, 1.793, 0.294], [-4.659, 4.483, 0.294], [-6.212, -3.586, 2.193], [-1.553, 4.483, 2.193], [-4.659, -0.897, 2.193], [-6.212, 1.793, 2.193], [-1.553, -0.897, 2.193], [-3.106, 1.793, 2.193], [-4.659, 4.483, 2.193], [-4.659, -2.69, 2.781], [-6.212, 0.0, 2.781], [-3.106, 0.0, 2.781], [-4.659, 2.69, 2.781], [0.0, 0.0, 2.781], [-1.553, 2.69, 2.781], [-3.106, 5.38, 2.781], [-4.657, -2.691, 4.677], [-6.212, -0.0, 4.676], [-3.107, -0.0, 4.677], [-4.658, 2.69, 4.676], [0.001, 0.001, 4.676], [-1.552, 2.69, 4.675], [-3.105, 5.381, 4.678], [-6.211, -3.585, 5.274], [-1.553, 4.482, 5.275], [-4.66, -0.898, 5.276], [-6.211, 1.793, 5.272], [-1.552, -0.894, 5.275], [-3.104, 1.793, 5.274], [-4.656, 4.482, 5.276], [-3.103, 1.791, 7.167], [-1.555, 4.483, 7.169], [-6.209, -3.583, 7.168], [-4.666, -0.899, 7.173], [-4.651, 4.478, 7.173], [-1.55, -0.889, 7.172], [-6.21, 1.793, 7.168], [-1.552, 2.69, 7.772], [-4.652, -2.696, 7.768], [-3.102, 5.388, 7.77], [-3.113, -0.001, 7.767], [-6.219, 0.002, 7.769], [-4.654, 2.681, 7.767], [-6.205, -5.372, 7.766], [-1.552, 2.69, 9.675], [-4.641, -2.71, 9.664], [-3.13, -0.002, 9.661], [-3.094, 5.404, 9.666], [-6.225, 0.004, 9.672], [-6.2, -5.367, 9.666], [-4.652, 2.675, 9.668], [-4.611, 4.466, 10.296], [-1.56, -0.845, 10.298], [-4.691, -0.926, 10.299], [-6.212, 1.797, 10.308], [-1.552, 4.497, 10.313], [-6.197, -3.592, 10.313], [-3.117, 1.784, 10.31], [-7.291, 2.982, 12.825], [-4.665, 2.141, 12.826], [-6.698, 0.293, 12.828], [-2.597, 3.901, 12.914], [-6.206, -2.376, 12.916], [-2.064, 1.187, 12.912], [-5.218, 4.824, 12.945], [-3.12, 6.54, 12.948], [-4.097, -0.589, 12.955], [-6.218, 1.79, 14.012], [-1.562, 2.689, 14.049], [-3.628, 0.923, 14.055], [-2.051, 5.363, 14.065], [-5.208, -3.604, 14.062], [-4.169, 3.594, 14.06], [-1.039, -0.025, 14.068], [-5.684, -0.886, 14.062], [-3.109, -1.799, 14.125], [-5.72, 3.269, 15.225], [-1.544, 6.854, 15.234], [-5.187, 0.605, 15.228], [-3.118, 2.391, 15.248], [-0.537, 1.479, 15.253], [-1.034, 4.167, 15.255], [-3.622, 5.058, 15.269], [-2.59, -0.294, 15.27], [-4.683, -2.104, 15.272], [-5.181, 4.779, 17.451], [-7.253, 2.989, 17.449], [-4.665, 2.096, 17.446], [-3.105, 6.578, 17.452], [-6.731, 0.3, 17.449], [-4.15, -0.592, 17.452], [-2.588, 3.885, 17.457], [-6.22, -2.394, 17.46], [-2.078, 1.202, 17.458], [-4.666, -2.102, 19.651], [-0.526, 1.484, 19.652], [-5.702, 3.278, 19.65], [-2.597, -0.31, 19.651], [-1.561, 6.864, 19.649], [-5.185, 0.589, 19.65], [-3.632, 5.071, 19.65], [-1.043, 4.175, 19.652], [-3.115, 2.38, 19.651], [-5.182, -3.588, 20.83], [-1.041, -0.002, 20.83], [-6.217, 1.792, 20.83], [-3.111, -1.795, 20.831], [-2.076, 5.378, 20.831], [-5.699, -0.898, 20.83], [-4.147, 3.585, 20.83], [-1.558, 2.688, 20.83], [-3.629, 0.895, 20.831], [-5.179, 4.788, 22.01], [-7.25, 2.995, 22.01], [-4.662, 2.099, 22.01], [-3.108, 6.582, 22.011], [-6.732, 0.306, 22.01], [-4.143, -0.591, 22.01], [-2.591, 3.892, 22.01], [-6.214, -2.384, 22.01], [-2.073, 1.202, 22.01], [-4.666, -2.098, 24.207], [-0.525, 1.488, 24.207], [-5.701, 3.281, 24.208], [-2.595, -0.305, 24.208], [-1.56, 6.868, 24.207], [-5.183, 0.592, 24.207], [-3.63, 5.074, 24.208], [-1.042, 4.178, 24.207], [-3.112, 2.384, 24.207], [-5.18, 4.789, 26.404], [-7.25, 2.995, 26.404], [-4.66, 2.099, 26.405], [-3.108, 6.582, 26.404], [-6.732, 0.306, 26.404], [-4.144, -0.592, 26.404], [-2.59, 3.892, 26.404], [-6.215, -2.385, 26.405], [-2.072, 1.202, 26.404], [-5.182, -3.588, 27.584], [-1.04, -0.002, 27.584], [-6.216, 1.792, 27.584], [-3.112, -1.795, 27.584], [-2.076, 5.378, 27.583], [-5.7, -0.898, 27.584], [-4.146, 3.585, 27.583], [-1.558, 2.688, 27.585], [-3.628, 0.895, 27.584], [-4.669, -2.102, 28.765], [-0.527, 1.485, 28.765], [-5.7, 3.28, 28.764], [-2.594, -0.31, 28.762], [-1.561, 6.864, 28.764], [-5.184, 0.589, 28.756], [-3.632, 5.072, 28.762], [-1.045, 4.174, 28.763], [-3.114, 2.382, 28.765], [-5.179, 4.788, 30.965], [-7.248, 2.986, 30.962], [-4.666, 2.096, 30.954], [-3.106, 6.571, 30.965], [-6.734, 0.296, 30.956], [-4.141, -0.595, 30.954], [-2.598, 3.884, 30.964], [-6.216, -2.386, 30.963], [-2.08, 1.195, 30.962]]}}], "notes_on_the_results": {"notes": ["the search could add or remove atoms at the chemical potentials given, as if from a reservoir, and the interface energy includes what that gained; had the two crystals been their only source, with pure elements left over, the same cells would give 3.86 J/m², or less if those elements reacted in turn"]}, "run_times": ["structure search with the learned potential PET-MAD, 2 runs (98 to 261 atoms): 514 to 858 s each on 16 vCPUs (Intel Xeon).", "r²SCAN relaxation in our DFT code (261 atoms): 674 s on 16 vCPUs (Intel Xeon).", "r²SCAN single point in our DFT code (261 atoms): 2,568 s on 16 vCPUs (AMD EPYC)."]}